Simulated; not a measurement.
{"reaction": "Fe(dmbd)(CO)3 → Fe(dmbd)(CO)2 + CO", "what": "Loss of CO from tricarbonyl(2,3-dimethylbutadiene)iron as a neutral molecule, in the gas", "ligands": {"dmbd": "2,3-dimethylbutadiene", "CO": "carbonyl"}, "about": "Each species is calculated as one uncharged molecule in vacuum, in its lowest form found, whatever its form in a real solid, liquid or vapour. Molecules are chosen to fill series, and some have never been made.", "series": ["Loss of CO from Fe(CO)3Z (Z neutral) as a neutral molecule, in the gas"], "method": {"program": "The DFT code, in Gaussian basis sets, with all electrons and scalar relativity (X2C).", "structures": "Shapes, conformers and spins were searched with the learned potential OrbMol-v2. The lowest few of each spin were then relaxed in PBE0-D3(BJ), which also gave the harmonic vibrations. That used x2c-TZVPPall on C and H, and the energies' basis on other atoms.", "energies": "Single points on those structures, each with a search for lower electronic states, in x2c-TZVPPall (quadruple zeta from K on) with added diffuse functions, and with no counterpoise correction. Open shells are unrestricted, and so is a singlet where that lowers it. Each species has the spin that is lowest in ωB97M-V, which is the main method. ωB97M(2) is a double hybrid. Its second-order term can fail badly for a partly filled d shell, above all in the first row.", "CCSD(T)": "On restricted Hartree–Fock orbitals, in x2c-TZVPPall, plus MP2's change on going to x2c-QZVPPall with added diffuse functions. Hf to Hg instead have cc-pwCVTZ-PP and cc-pwCVQZ-PP, with core potentials. The valence is correlated, with any shells just under it, and the rest is frozen. It isn't extrapolated to a complete basis.", "thermal_terms": "An ideal gas at 1 bar, of rigid rotors with PBE0-D3(BJ)'s unscaled harmonic vibrations. The entropy of modes under about 100 cm⁻¹ is damped by Grimme's formula. Only one conformer counts, so entropies and free energies of floppy molecules are rough. All the methods share these terms, and the spin–orbit shift.", "charges_and_bond_orders": "Intrinsic charges and spin populations come from the DFT code's own form of intrinsic atomic orbitals, and bond orders are Wiberg–Mayer indices in similar orbitals.", "spin_orbit_coupling": "Only degenerate radicals' first-order lowering is counted, from their PBE0 orbitals, or for a free atom from the DFT code's built-in PBE atom."}, "check_against_measurements": "On 25 measured binding enthalpies of neutral ligands (mostly CO on transition metals, and amines and ethers on group 13), ωB97M-V is off by a mean of 13 kJ/mol (12%), and misses the marks that were set beforehand. Its changes between like molecules are 52% off, and 23 of the 27 clear ones have the right sign. The other methods' mean errors are PBE0-D3(BJ) 14% (a miss), r²SCAN-D4 17% (a miss), ωB97M(2) 27% (a miss), CCSD(T) 9.9% on 18. CCSD(T)'s leaves out 2 cases with a free Cu atom or opposed spins, withheld by a rule made after this check showed that such values can be far off.", "check_of_the_search": "Of 139 random reactions that were searched again, with 2.5 times the effort and other random starts, 0 of 263 species and 2 of 32 saddles came out over 4 kJ/mol lower. The largest fall in a barrier was 41 kJ/mol (13%). The reaction enthalpies moved by a mean of 0.1 kJ/mol (0.04%). That leaves out 1 whose repeat hadn't ended.", "doubts": ["Some of these results are doubtful; see the notes after them."], "products_less_reactants": {"enthalpy_at_298_K_kJ_per_mol": {"ωB97M-V": 159.0, "PBE0-D3(BJ)": 182.5, "r²SCAN-D4": 224.2, "ωB97M(2)": 333.9, "CCSD(T)": 210.3}, "agreement": "The 5 values agree on its sign. They span 175 kJ/mol, or 110% of ωB97M-V's.", "its_parts_kJ_per_mol": {"ωB97M-V electronic energy": 171.7, "spin–orbit shift": 0.0, "PBE0-D3(BJ) zero-point energy": -18.5, "heating to 298 K": 5.8}, "PBE0-D3(BJ)_entropy_at_298_K_J_per_mol_K": 184, "ωB97M-V_Gibbs_energy_at_1_bar_kJ_per_mol": {"298 K": 104, "500 K": 66, "700 K": 29}, "D3(BJ)_dispersion's_part_of_PBE0's_value_kJ_per_mol": 13.0}, "the_broken_bond_in_PBE0-D3(BJ)": {"ligand": "CO", "distances_Å": {"Fe–C": 1.769}, "bond_order": 0.85, "relaxed_force_constant_N_per_m": 306, "ligand's_intrinsic_charge_e": -0.11, "ligand's_Bader_charge_e": -0.18, "electronic_energy_to_part_the_unrelaxed_fragments_kJ_per_mol": 255, "their_relaxation_afterwards_kJ_per_mol": {"the rest": -58, "the ligand": -2}}, "ceilings_on_the_rate": {"method": "A rough ceiling, as no path was searched: the equilibrium constant, times the rate at which the two products would rejoin if every collision of hard spheres 5 Å across did so, and at most kT/h. A barrier to rejoining, a change of spin or the need to line up makes the real rate lower, perhaps by powers of ten. It's the forward rate alone, in the high-pressure limit, so a small molecule at a reactor's pressure can be far slower, and a surface far faster. The rates aren't checked against measurements, and an error of 10 kJ/mol changes one 8-fold at 300 °C. The methods share their entropies, whose error can be tenfold too, and isn't in the spread.", "200 °C": {"log10_of_the_rate_per_s": {"ωB97M-V": 2.0, "PBE0-D3(BJ)": -0.6, "r²SCAN-D4": -5.2, "ωB97M(2)": -17.3, "CCSD(T)": -3.7}, "spread_across_methods_in_powers_of_ten": 19.3, "in_ωB97M-V": {"set_by": "the products' parting", "ΔH_kJ_per_mol": 160, "log10_of_the_prefactor_of_exp(−ΔH/RT)_per_s": 19.6}}, "300 °C": {"log10_of_the_rate_per_s": {"ωB97M-V": 5.1, "PBE0-D3(BJ)": 2.9, "r²SCAN-D4": -0.9, "ωB97M(2)": -10.9, "CCSD(T)": 0.4}, "spread_across_methods_in_powers_of_ten": 15.9, "in_ωB97M-V": {"set_by": "the products' parting", "ΔH_kJ_per_mol": 159, "log10_of_the_prefactor_of_exp(−ΔH/RT)_per_s": 19.6}}, "400 °C": {"log10_of_the_rate_per_s": {"ωB97M-V": 7.2, "PBE0-D3(BJ)": 5.4, "r²SCAN-D4": 2.1, "ωB97M(2)": -6.4, "CCSD(T)": 3.2}, "spread_across_methods_in_powers_of_ten": 13.6, "in_ωB97M-V": {"set_by": "the products' parting", "ΔH_kJ_per_mol": 159, "log10_of_the_prefactor_of_exp(−ΔH/RT)_per_s": 19.5}}}, "species": [{"species": "Fe(dmbd)(CO)3", "name": "tricarbonyl(2,3-dimethylbutadiene)iron", "formula": "C9H10FeO3", "spin": "singlet", "spins_tried": ["singlet", "triplet"], "starts_relaxed": {"by the learned potential": 30, "by DFT, until clearly higher": 2}, "in_PBE0-D3(BJ)": {"bonds_to_the_centre": [{"ligand": "dmbd", "count": 1, "binds": "by 4 of its 4 possible donor atoms", "distances_Å": {"Fe–C": [2.054, 2.054, 2.065, 2.066]}, "sum_of_those_bonds'_orders": 1.45, "ligand's_intrinsic_charge_e": -0.33}, {"ligand": "CO", "count": 2, "distances_Å": {"Fe–C": 1.769}, "bond_order": 0.85, "relaxed_force_constant_N_per_m": 306, "ligand's_intrinsic_charge_e": -0.11}, {"ligand": "CO", "count": 1, "distances_Å": {"Fe–C": 1.759}, "bond_order": 0.79, "relaxed_force_constant_N_per_m": 331, "ligand's_intrinsic_charge_e": -0.1}], "angles_degrees": {"C–Fe–C": [93, 101], "C–Fe–dmbd": [116, 121]}, "centre's_charge_e": {"intrinsic": 0.64, "Bader": 0.77}, "dipole_moment_D": 2.97, "highest_filled_level_eV": -6.68, "orbital_gap_eV": 6.2, "zero_point_energy_kJ_per_mol": 450.3, "entropy_at_298_K_J_per_mol_K": 480, "strongest_harmonic_infrared_bands_[cm⁻¹,km/mol]": [[619, 106], [659, 78], [668, 129], [2094, 1812], [2150, 747]], "atoms_Å": "Fe 0.000 0.000 0.000; C -1.748 0.021 1.099; C -1.093 1.286 1.170; C -0.687 1.882 2.482; C -0.797 1.892 -0.077; C -0.050 3.183 -0.198; C -1.194 1.152 -1.230; H -1.823 -0.540 2.025; H -2.584 -0.133 0.429; H -0.608 1.109 3.246; H 0.262 2.413 2.431; H -1.450 2.592 2.815; H 0.709 3.308 0.574; H -0.749 4.021 -0.118; H 0.435 3.257 -1.171; H -0.823 1.506 -2.186; H -2.177 0.701 -1.286; C 0.919 -0.646 1.366; O 1.486 -1.066 2.262; C 1.461 0.455 -0.887; O 2.386 0.765 -1.478; C -0.464 -1.478 -0.833; O -0.810 -2.418 -1.378"}}, {"species": "Fe(dmbd)(CO)2", "name": "dicarbonyl(2,3-dimethylbutadiene)iron", "formula": "C8H10FeO2", "spin": "triplet", "⟨S²⟩_in_ωB97M-V": 2.098, "spins_tried": ["singlet", "triplet"], "electronic_energies_of_other_low_spins_over_this_one_kJ_per_mol": {"singlet": {"ωB97M-V": 9.9, "PBE0-D3(BJ)": 12.9, "r²SCAN-D4": -11.0, "ωB97M(2)": -99.1}}, "starts_relaxed": {"by the learned potential": 50, "by DFT, until clearly higher": 2}, "in_PBE0-D3(BJ)": {"bonds_to_the_centre": [{"ligand": "dmbd", "count": 1, "binds": "by 4 of its 4 possible donor atoms", "distances_Å": {"Fe–C": [2.078, 2.079, 2.11, 2.11]}, "sum_of_those_bonds'_orders": 1.31, "ligand's_intrinsic_charge_e": -0.5}, {"ligand": "CO", "count": 1, "distances_Å": {"Fe–C": 1.813}, "bond_order": 0.82, "relaxed_force_constant_N_per_m": 243, "ligand's_intrinsic_charge_e": -0.13}, {"ligand": "CO", "count": 1, "distances_Å": {"Fe–C": 1.848}, "bond_order": 0.76, "relaxed_force_constant_N_per_m": 204, "ligand's_intrinsic_charge_e": -0.18}], "angles_degrees": {"C–Fe–C": [116], "C–Fe–dmbd": [113, 130]}, "centre's_charge_e": {"intrinsic": 0.82, "Bader": 0.84}, "centre's_intrinsic_spin_population": 2.11, "dipole_moment_D": 1.8, "highest_filled_level_eV": -6.12, "orbital_gap_eV": 3.59, "zero_point_energy_kJ_per_mol": 418.3, "entropy_at_298_K_J_per_mol_K": 466, "strongest_harmonic_infrared_bands_[cm⁻¹,km/mol]": [[505, 61], [534, 42], [2068, 1545], [2133, 778], [3049, 47]], "atoms_Å": "Fe 0.000 0.000 0.000; C 0.495 0.119 -2.048; C -0.568 -0.779 -1.841; C -0.440 -2.206 -2.287; C -1.725 -0.324 -1.113; C -2.849 -1.258 -0.774; C -1.745 1.000 -0.637; H 1.415 -0.276 -2.462; H 0.326 1.170 -2.246; H 0.606 -2.455 -2.465; H -0.845 -2.922 -1.574; H -0.975 -2.346 -3.232; H -3.532 -1.337 -1.625; H -3.422 -0.871 0.068; H -2.518 -2.265 -0.526; H -1.323 1.819 -1.206; H -2.547 1.283 0.033; C 0.999 1.305 0.766; O 1.620 2.140 1.229; C -0.067 -1.610 0.906; O -0.171 -2.637 1.387"}}, {"species": "CO", "name": "carbon monoxide", "formula": "CO", "smiles": "[C-]#[O+]", "spin": "singlet"}], "notes_on_the_results": {"doubts": ["ωB97M-V's reaction energy is 51 kJ/mol below CCSD(T)'s 223 (both electronic), so the main value is unsure.", "The reaction energy by ωB97M(2) lies 110 kJ/mol outside the range of ωB97M-V, PBE0-D3(BJ) and r²SCAN-D4. Either side may be wrong, as where one determinant describes a species badly.", "The methods disagree on the spin of Fe(dmbd)(CO)2: the singlet is lower in r²SCAN-D4 and ωB97M(2). Every value is for the triplet.", "CCSD(T) is unsure for Fe(dmbd)(CO)3, whose T1 diagnostic is 0.047.", "CCSD(T) is unsure for Fe(dmbd)(CO)2, whose T1 diagnostic is 0.051."]}, "run_times": ["search over shapes, conformers and spins, with the learned potential OrbMol-v2, 3 runs (2 to 23 atoms): 11 to 299 s each on 4 vCPUs (AMD EPYC, Intel Xeon).", "PBE0-D3(BJ) relaxations and vibrations, in the DFT code (23 atoms): 488 s on 16 vCPUs (AMD EPYC).", "single points in four functionals, with PBE0's charges and bond orders, in the DFT code (23 atoms): 212 s on 16 vCPUs (AMD EPYC).", "PBE0-D3(BJ) relaxations and vibrations, in the DFT code (21 atoms): 1,796 s on 8 vCPUs (AMD EPYC).", "single points in four functionals, with PBE0's charges and bond orders, in the DFT code, 2 runs (21 atoms): 668 to 1,158 s each on 8 vCPUs (AMD EPYC).", "PBE0-D3(BJ) relaxations and vibrations, in the DFT code (2 atoms): 6 s on 4 vCPUs (AMD EPYC).", "single points in four functionals, with PBE0's charges and bond orders, in the DFT code (2 atoms): 9 s on 4 vCPUs (AMD EPYC).", "CCSD(T) in a triple-zeta basis, and MP2 in a quadruple-zeta one, in the DFT code, 2 runs (21 to 23 atoms): 46 to 213 s each on one H200.", "CCSD(T) in a triple-zeta basis, and MP2 in a quadruple-zeta one, in the DFT code (2 atoms): 3 s on 4 vCPUs (AMD EPYC).", "PBE0-D3(BJ) single points of the two unrelaxed fragments, in the DFT code (21 atoms): 37 s on 8 vCPUs (AMD EPYC)."]}